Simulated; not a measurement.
{"formula": "La2O3", "space_group": "Ia-3", "property": "a dopant's or impurity's charge states, levels and formation energy", "of": {"defect": "Y on La's site", "site": ["La", "8a", 0, 0, 0]}, "series": ["Guests on La's site in La2O3 (Ia-3)", "Y on La's site in different crystals"], "results": {"r²SCAN": {"method": {"name": "r²SCAN supercell at one k-point, searched from several starting structures in PBEsol, corrected for its size, and set against HSE06's band edges", "program": "VASP 6.6.1 for the supercells and the alignment of the band edges, and our DFT code for the host's permittivities, gap in HSE06 and competing phases, with our own scripts for the search, the relaxations and the size correction", "known_error": "As it's run here, against 16 measured levels of s and p elements on a site (12 in Si or Ge), this method was 0.09 eV off on average, or 7% of the gap (34% at worst), where guessing mid-gap is 31% off. That passed our mark. It gave no value for 2 more. The tests of the method as it's run here weren't blind: the calculation, and our rules for which values count, were refined after results on those cases had been seen, though nothing was fitted to them. Localised holes have come out as much as 0.8 eV too deep, which for Zn in Ga₂O₃ was 108% of the measured depth. Formation energies were checked only for 8 interstitial 3d metals in Si, and were 0.43 eV (16%) from measured ones on average, and mostly too low.", "formation_energies": "They are VASP's, all lowered by 0.06 eV, which is our DFT code's difference from it on single points at a charge of 0, each with its own elements. That is because VASP's PAW files here are lighter."}, "values": {"host_band_gap_in_HSE06_eV": 4.92, "stable_charges": [1, 0], "further_charges_may_be_stable": true, "transition_levels": [{"charges": "+1/0", "rests_on": "the carrier's orbital in the distorted cell without it, which avoids self-interaction", "above_valence_band_eV": 0.51, "below_conduction_band_eV": 4.41, "kind": "hole localised at the defect"}], "formation_energy_with_fermi_level_at_valence_band_top_eV": {"+1": -0.28, "0": 0.24}, "formation_energy_with_fermi_level_in_mid_gap_eV": 0.24, "growth_for_these_energies": {"favours_the_defect": "most", "chemical_potentials_from_elements_at_0_K_eV": {"Y": -0.51, "La": 0.0}, "in_equilibrium_with": ["solid Y₂O₃ from the Materials Project"]}, "unpaired_electrons": {"+1": 1, "0": 0}, "capture_of_a_carrier": {"charge_before": 1, "captures": "electron", "zero_phonon_line_eV": 4.41, "relaxation_energy_eV": 1.09, "mean_phonon_energy_meV": 44, "huang_rhys_factor": 24.5, "classical_barrier_to_nonradiative_capture_eV": 2.53, "emission_peak_if_radiative_eV": 3.32, "emission_width_at_300_K_eV": 0.62}}, "bader_charges": {"method": "Bader's partition of r²SCAN's density in our DFT code, on VASP's structures and spins, in units of e. They are usually much smaller than formal charges.", "by_the_cell's_charge": {"+2": {"guest": 2.2, "atom_that_it_replaces": 2.11, "nearest_neighbours": [{"element": "O", "count": 6, "mean_charge": -1.2, "in_the_perfect_crystal": -1.4}]}, "0": {"guest": 2.23, "atom_that_it_replaces": 2.11, "nearest_neighbours": [{"element": "O", "count": 6, "mean_charge": -1.42, "in_the_perfect_crystal": -1.4}]}}}, "second_code": {"method": "Our DFT code repeated the stable states in r²SCAN as single points on VASP's structures and spins, with its own PAW files and its own energies of the elements. It then searched each for a lower electronic state, with the spin free and the atoms held. The structures, the band edges, any change in a larger supercell and any hydrogen-like estimate are taken from the first calculation, so those aren't checked. For a localised carrier only the closed shell at its structure was repeated, since its energy is taken from that.", "levels_above_valence_band": {"(+1/0)": {"VASP_eV": 0.51, "dft_eV": 0.51, "difference_as_percent_of_the_gap": -0.1}}, "formation_energy_from_the_elements_in_mid_gap": {"VASP_eV": -0.22, "dft_eV": -0.28, "difference_as_percent": -27.8}, "search_by_charge": {"+2": "It found no state more than 0.05 eV lower.", "0": "It found no state more than 0.05 eV lower."}}}, "HSE06": {"method": {"name": "HSE06 supercell at one k-point, with the atoms relaxed from where r²SCAN left them after a search in PBEsol, and also from where the other hybrid did, and corrected for its size", "program": "Our DFT code, after the semilocal runs in VASP 6.6.1, with our own scripts for the search, the relaxations and the size correction", "known_error": "As it's run here, against 18 measured levels of s and p elements on a site (13 in Si or Ge), this method was 0.08 eV off on average, or 9% of the gap (36% at worst), and mostly too high, where guessing mid-gap is 32% off. That passed our mark. The tests of the method as it's run here weren't blind: the calculation, and our rules for which values count, were refined after results on those cases had been seen, though nothing was fitted to them. It usually binds a localised hole less deeply than the study in r²SCAN does."}, "values": {"host_band_gap_eV": 4.94, "stable_charges": null, "transition_levels": null}}, "DD-RSH-CAM": {"method": {"name": "DD-RSH-CAM supercell at one k-point, with the atoms relaxed from where r²SCAN left them after a search in PBEsol, and also from where the other hybrid did, and corrected for its size", "program": "Our DFT code, after the semilocal runs in VASP 6.6.1, with our own scripts for the search, the relaxations and the size correction", "known_error": "As it's run here, against 16 measured levels of s and p elements on a site (13 in Si or Ge), this method was 0.10 eV off on average, or 10% of the gap (42% at worst), and mostly too high, where guessing mid-gap is 31% off. That passed our mark. It gave no value for 2 more. The tests of the method as it's run here weren't blind: the calculation, and our rules for which values count, were refined after results on those cases had been seen, though nothing was fitted to them. Localised holes have come out over 1 eV too deep, which for Li in MgO is over 150% of the measured depth."}, "values": {"host_band_gap_eV": 6.22, "stable_charges": null, "transition_levels": null}}}, "agreement": "This defect has settled charges or levels only in r²SCAN, so no other functional confirms them.", "formation_energy_from_the_elements_in_mid_gap": {"about": "The guest comes from its element at 0 K, and any atom that it replaces returns to its own, so no compound limits their chemical potentials. The Fermi level is in the middle of HSE06's gap, and each method has its own lowest charge there. The elements have r²SCAN's structures and magnetic orders in each method, but for weak moments and moves worth under 0.05 eV, and any change that r²SCAN found in a larger supercell is added in each. Unless it's noted otherwise, the r²SCAN and rev-vdW-DF2 values are VASP's, shifted by our DFT code's difference from it on single points in r²SCAN. The HSE06 value comes from the same code and supercells as its levels, with no dispersion forces. The rev-vdW-DF2 value comes from single points in VASP on r²SCAN's structures and spins, at each charge within 0.5 eV of the lowest in r²SCAN. HSE06's and rev-vdW-DF2's formation energies haven't been checked against measurements. HSE06's value rests on elemental La and Y, and a hybrid is poorly suited to a metal with partly filled d bands.", "r²SCAN": {"program": "VASP, shifted towards our DFT code", "charge": 0, "energy_eV": -0.28}, "HSE06": {"program": "our DFT code", "charge": 0, "energy_eV": -0.23, "by_charge_with_fermi_level_at_valence_band_top_eV": {"0": -0.23}}, "rev-vdW-DF2": {"program": "VASP, shifted towards our DFT code", "charge": 0, "energy_eV": -0.26}, "agreement": {"on_the_sign": "they agree", "spread_eV": 0.05, "spread_as_percent_of_the_mean_size": 19}}, "explaining_quantities": {"about": "These are for the first supercell, and the charges that came out stable, except those whose energy is only an estimate. Each functional relaxes from the last one's structure, and stops once it's predicted to gain under 8 meV more (16 in r²SCAN, after its first step), so distances may be a few hundredths of an Å off its own minimum, or still the last one's. One k-point can split bonds that should be equal, by as much as 6% for a soft centre in a narrow gap, and so a splitting of that size doesn't show a real distortion. A guest's move off its site may be false too. Orbitals are Kohn–Sham ones at the supercell's one k-point, which misses the band edges, and count from that functional's own valence-band top with no correction for the cell's charge, so they aren't transition levels. The nearest atoms needn't all be bonded.", "host_band_edges_on_r²SCAN's_structure_with_the_mean_potentials_aligned": {"r²SCAN": {"valence_band_top_eV": 0.0, "conduction_band_bottom_eV": 3.9}, "HSE06": {"valence_band_top_eV": -0.68, "conduction_band_bottom_eV": 4.25}}, "host_static_permittivity_in_r²SCAN_principal_values": [17.3, 17.3, 17.3], "r²SCAN": {"moments_and_shares": "within VASP's atomic spheres", "nearest_atoms_of_the_replaced_atom_Å": {"O": [2.45, 2.45, 2.45, 2.45, 2.45, 2.45]}, "by_charge": {"+2": {"is_settled": false, "nearest_atoms_Å": {"O": [2.18, 2.18, 2.31, 2.32, 2.32, 2.34]}, "guest_off_its_site_Å": 0.35, "largest_move_of_a_host_atom_Å": 0.87, "the_cell's_moment_μB": 0, "highest_filled_orbital": {"eV": -0.1, "percent_on_the_guest": 0}, "lowest_empty_orbital": {"eV": 3.07, "percent_on_the_guest": 0}}, "+1": {"nearest_atoms_Å": {"O": [2.26, 2.26, 2.33, 2.33, 2.34, 2.36]}, "guest_off_its_site_Å": 0.14, "largest_move_of_a_host_atom_Å": 0.29, "percent_of_the_trapped_carrier_on_the_guest": 2}, "0": {"nearest_atoms_Å": {"O": [2.33, 2.33, 2.33, 2.33, 2.33, 2.34]}, "guest_off_its_site_Å": 0.01, "largest_move_of_a_host_atom_Å": 0.14, "the_cell's_moment_μB": 0, "highest_filled_orbital": {"eV": -0.07, "percent_on_the_guest": 0}, "lowest_empty_orbital": {"eV": 4.11, "percent_on_the_guest": 1}}}}, "HSE06": {"moments_and_shares": "Hirshfeld's and Voronoi's, in our DFT code", "nearest_atoms_of_the_replaced_atom_Å": {"O": [2.45, 2.45, 2.45, 2.45, 2.45, 2.45]}, "by_charge": {"+2": {"is_settled": false, "nearest_atoms_Å": {"O": [2.17, 2.18, 2.3, 2.32, 2.33, 2.35]}, "guest_off_its_site_Å": 0.36, "largest_move_of_a_host_atom_Å": 0.95, "the_cell's_moment_μB": 0, "highest_filled_orbital": {"eV": -0.09, "percent_on_the_guest": 0}, "lowest_empty_orbital": {"eV": 4.8, "percent_on_the_guest": 1}}, "0": {"is_settled": false, "nearest_atoms_Å": {"O": [2.34, 2.34, 2.34, 2.34, 2.34, 2.34]}, "guest_off_its_site_Å": 0.0, "largest_move_of_a_host_atom_Å": 0.12, "the_cell's_moment_μB": 0, "highest_filled_orbital": {"eV": -0.08, "percent_on_the_guest": 0}, "lowest_empty_orbital": {"eV": 5.18, "percent_on_the_guest": 0}}}}, "DD-RSH-CAM": {"moments_and_shares": "Hirshfeld's and Voronoi's, in our DFT code", "nearest_atoms_of_the_replaced_atom_Å": {"O": [2.45, 2.45, 2.45, 2.45, 2.45, 2.45]}, "by_charge": {"+2": {"is_settled": false, "nearest_atoms_Å": {"O": [2.17, 2.17, 2.27, 2.31, 2.32, 2.34]}, "guest_off_its_site_Å": 0.35, "largest_move_of_a_host_atom_Å": 1.0, "the_cell's_moment_μB": 0, "highest_filled_orbital": {"eV": -0.1, "percent_on_the_guest": 0}, "lowest_empty_orbital": {"eV": 6.23, "percent_on_the_guest": 1}}, "0": {"is_settled": false, "nearest_atoms_Å": {"O": [2.33, 2.33, 2.33, 2.34, 2.34, 2.34]}, "guest_off_its_site_Å": 0.0, "largest_move_of_a_host_atom_Å": 0.13, "the_cell's_moment_μB": 0, "highest_filled_orbital": {"eV": -0.08, "percent_on_the_guest": 0}, "lowest_empty_orbital": {"eV": 6.47, "percent_on_the_guest": 0}}}}}, "structure": {"host": {"relaxed_in": "r²SCAN", "relaxed_by": "our DFT code", "cell": {"a": 11.379}, "sites": [["La", "8a", 0, 0, 0], ["La", "24d", 0.2789, 0, 0.25], ["O", "48e", 0.102, 0.1393, 0.6285]], "starting_structure": "a calculated one from the Materials Project"}, "defect_in_r²SCAN": {"supercell_vectors_Å": [[0.0, 0.0, -11.379], [0.0, 11.379, 0.0], [11.379, 0.0, 0.0]], "the_16_nearest_atoms_from_the_guest_by_charge_Å": {"+2, not settled": [["O", -0.9, 1.36, 1.44], ["O", -1.25, 0.88, -1.56], ["O", 1.37, -1.77, -0.59], ["O", 1.67, 1.2, -1.07], ["O", 1.61, -1.41, 0.9], ["O", -1.32, -1.59, 1.1], ["La", -2.65, 2.3, 0.0], ["La", 0.22, 2.61, -2.52], ["La", -2.28, -0.24, 2.86], ["La", 2.79, -0.18, -2.75], ["La", 0.23, -3.09, 2.42], ["La", -2.94, -0.27, -2.85], ["La", 0.25, 2.59, 3.19], ["La", 3.06, 2.91, 0.02], ["La", -2.62, -3.39, 0.0], ["O", -1.35, 3.98, -1.16]], "+1": [["O", 0.99, -1.44, -1.43], ["O", 1.35, -0.98, 1.53], ["O", -1.52, 1.15, -1.33], ["O", -1.58, -1.33, 1.08], ["O", 1.44, 1.5, -1.08], ["O", -1.12, 1.66, 1.26], ["La", 2.74, -2.4, -0.01], ["La", -0.08, -2.73, 2.49], ["La", 2.4, 0.11, -2.83], ["La", -2.61, 0.05, 2.79], ["La", -0.09, 2.93, -2.45], ["La", -3.02, 2.68, -0.01], ["La", 3.08, 0.12, 2.84], ["La", -0.1, -2.74, -3.17], ["La", -2.92, -3.07, -0.02], ["La", 2.75, 3.25, 0.01]], "0": [["O", -1.05, 1.51, 1.43], ["O", 1.52, 1.42, -1.05], ["O", -1.42, 1.06, -1.51], ["O", 1.42, -1.06, 1.52], ["O", 1.06, -1.52, -1.42], ["O", -1.51, -1.43, 1.07], ["La", -2.8, 2.47, 0.03], ["La", 2.47, 0.01, -2.8], ["La", -0.01, 2.81, -2.46], ["La", -2.48, -0.02, 2.81], ["La", 2.81, -2.47, -0.01], ["La", 0.02, -2.81, 2.48], ["La", -3.16, -0.03, -2.82], ["La", -0.02, -2.83, -3.15], ["La", 3.16, 0.01, 2.83], ["La", 2.83, 3.16, 0.02]]}}}, "notes": {"on all the methods": ["Charges from +2 to −2 were calculated, in a supercell of 80 atoms whose images lie 11.4 Å apart. There, at one mean-value k-point, away from Γ, VASP relaxed 72 defect structures with PBEsol, and then, with r²SCAN, the best at each charge that the defect held. A relaxation stops, often at its first step in the second functional, once it is predicted to gain under 4 meV more in the first or 8 meV in the second (16 after its first step), and that gain is counted. One that runs out of steps may have up to 50 meV left. The size correction (after Kumagai and Oba) uses a static permittivity of 17.3. Of the structures in PBEsol, 16 began from random distortions on the reported site, at charges of +2 and 0, and twelve of these came to no usable end. Where PBEsol left other forms near the best there, the lowest few were relaxed in r²SCAN too. Last, two in PBEsol began from the best structure of a nearby charge. That stage found no clearly lower state that is counted. Each of two sites of La had its own search through the charges. The numbers here are for the site La1, on which the defect costs least in r²SCAN, to within 0.1 eV, in mid-gap.", "With r²SCAN, VASP also ran the states that are stable or nearly so in a larger supercell, of 160 atoms whose images lie 16.1 Å apart, but not every run there finished and came to rest. So they all keep the first cell's energies.", "Much of the conduction-band bottom lies on La, whose 4f levels r²SCAN misplaces, so the defect's levels are less sure than usual.", "The levels on the other site are only for information, and are from r²SCAN's energies, counted from HSE06's valence-band top. On La2 it costs 0.03 eV more in mid-gap, and has (+2/+1) at 0.60 eV; (+1/0) at 0.68 eV; (0/−1) at 4.59 eV, though not all of that is settled.", "An electron that might trap itself beside it wasn't sought.", "This Y has no valence electron left to give once the defect's charge is 0, so at +2 the further holes are on the host's atoms.", "Only the nearest neighbours are listed, so longer bonds may be left out.", "An element's sites are numbered in the order in which the structure lists them.", "Every value leaves out spin–orbit coupling, which in r²SCAN hardly changes the host's gap.", "The host was relaxed with its symmetry kept. On a coarser k-mesh that both codes took, VASP's gap with the supercell's PAW files differs from our DFT code's in HSE06 by +0.018 eV (+0.4%), and in DD-RSH-CAM by −0.001 eV (+0.0%).", "DD-RSH-CAM's share of exact exchange comes from the electronic permittivity in r²SCAN, and wasn't made self-consistent. Fitted to the screening in the random-phase approximation on r²SCAN's bands, its inverse range is 1.35 Å⁻¹.", "The search can still miss a lower structure. In 91 settled defects of a random sample, twelve further random starting structures at each charge that they held lowered the least energy at some Fermi level by over 0.1 eV in 11, in r²SCAN's first supercell. The median of those falls was 0.4 eV (17% of the gap), and the largest 1.9 eV. Counting unstable charges too, 27 of 424 states fell by over 0.1 eV. This record's values include no such further random structures.", "To scale any error here, 0.1 eV is 2% of this crystal's gap in HSE06. The tests and other runs of ours that the methods' notes cite mostly used earlier builds of the programs."], "on r²SCAN": ["Aligned by the mean electrostatic potential, HSE06's valence-band top lies 0.67 eV below r²SCAN's, and its conduction-band bottom 0.35 eV above r²SCAN's, whose gap is 3.90 eV with the supercell's settings. Unless it is said below, a deep level stays put while those edges move, so its depth changes by that edge's shift.", "At the level (+1/0) the hole is localised on a pair of O that were 3.01 Å apart. Its energy is taken from the orbital that it empties, in the distorted cell with that orbital filled, since r²SCAN would spread it out, and moves with the valence-band top from r²SCAN to HSE06.", "At a charge of 0, it has 6 O at 2.33 Å, where La had 6 O at 2.45 Å. At a charge of +2, it has 6 O at 2.18 to 2.34 Å, where La had 6 O at 2.45 Å, and lies 0.4 Å off the site, and 2 O atoms have moved 0.7 to 0.9 Å off their sites, and two O have formed a bond of 1.55 Å. At a charge of +1 the defect has the localised hole. It is shared by two O, which close from 3.01 to 2.66 Å and hold 46% and 34% of its orbital.", "At a charge of +1 the defect can capture an electron from the conduction-band bottom, which frees 4.41 eV. The atoms then move, by 3.1 amu^½ Å in mass-weighted distance, and give 1.09 eV to phonons, so the emission peaks at 3.32 eV. Of that relaxation, 0.30 eV is the correction for the cell's size, mostly for the ions' polarisation beyond it. The motion and its forces are only those within the cell. By the forces that set off that motion, the phonons' mean energy is 44 meV, and so the Huang–Rhys factor is 25. That makes the band 0.52 eV wide at half its height in the cold, and 0.62 eV at 300 K. The two states' parabolas cross 2.5 eV up, which is the classical barrier to capture without light. Any error in HSE06's gap passes into these energies. Stiff modes rule the phonons' mean energy, so the Huang–Rhys factor is a lower bound. In our tests of an earlier version of this method in GaN, emission peaks were 0.15 to 0.9 eV too low, or 4 to 26% of its gap.", "At a charge of +2, some of the holes are in a bond between the host's own O atoms. In r²SCAN the lowest such bond that we found in the perfect crystal, calculated likewise, has its own level (+2/0) 0.42 eV above the valence-band top. The defect's state in r²SCAN lies about as low as it would with such holes in such bonds far away (by that bond's energy in the first supercell), so they are taken as the host's, and that method counts no charge from +2 up. By this method a hole also traps itself in the perfect crystal, by 0.36 eV, so no more than the rest of its depth binds it to the defect. Whether a charge more positive than +1 is stable isn't known, since that turns on an energy that this method can't give.", "These numbers aren't settled, and are only for information. With the Fermi level at the valence-band top, the formation energy came out at −0.58 eV at a charge of +2. Counted from the valence-band top, the runs put the level (+2/+1) at 0.31 eV.", "O₂ is taken as no richer than at 1000 K and 1 bar, and all else is at 0 K. With the Fermi level less than 0.28 eV above the valence-band top its energy is below zero, so it would form until it had pushed the Fermi level back.", "Where Y has a partly filled d shell, its levels are less sure, since r²SCAN misplaces such a shell. HSE06 often makes so wide a gap too narrow, by a few tenths of an eV or, in the widest, by over 2 eV, so levels may lie further from one edge or both than is given, and one just inside the true gap may be missed. The edges' error also passes into the formation energies of charged states, and of those with a shallow or localised carrier.", "The chemical potentials rest on energies at 0 K in r²SCAN, by our DFT code, of the elements, the host and any competing phases, each relaxed within its symmetry and searched for lower magnetic states in small cells. Those phases were picked from lists of known and predicted crystals by earlier calculations and learned potentials' estimates, so one may have been missed. Unmeasured cells that seem to be only the host with a little of the guest weren't counted.", "The formation energy depends only on the difference between the two chemical potentials, and other pairs may give the same.", "Between the charges +2 and 0 this Y's Bader charge changes by only 0.03 e, so the carriers that make that difference probably lie mostly on the host's atoms."], "on HSE06": ["Our DFT code then relaxed the perfect cell and four of the defect's structures in HSE06, on the same lattice. The perfect cell's atoms moved by up to 0.01 Å, which gained 0.01 eV, and the defect's structures were given the same moves beforehand. The valence-band top and the gap of 4.94 eV are HSE06's by our DFT code for the crystal's own cell, whose atoms were relaxed likewise, but on a k-mesh and with its symmetry kept. That widened the gap by 0.02 eV.", "At a charge of +2, some of the holes are in a bond between the host's own O atoms. In HSE06 the lowest such bond that we found in the perfect crystal, calculated likewise, has its own level (+2/0) 0.59 eV above the valence-band top. The defect's state in HSE06 lies about as low as it would with such holes in such bonds far away (by that bond's energy in the first supercell), so they are taken as the host's, and that method counts no charge from +2 up. Whether a charge more positive than 0 is stable isn't known.", "At each structure's end our DFT code searched for a lower electronic state, with the net spin free. The atoms were held in that search, so it can miss a state that is lower only once they have moved. For the states that count it found none more than 0.03 eV lower.", "At a charge of +1 the defect was also relaxed from the structure and spin that it has in DD-RSH-CAM, which gave no clearly lower state that it holds tightly.", "As the Fermi level rises through the gap, the defect's charge seems to go from +2 to 0. (+2/0) isn't settled, and came out 0.59 eV above the valence-band top and 4.35 eV below the conduction-band bottom. It takes more than one electron at once (negative U), and there the charge +1 lies 0.33 eV higher. No negative state was found to be stable in the gap.", "Counting from the valence-band top, the study from r²SCAN's energies, in HSE06's gap of 4.92 eV on r²SCAN's structure, has (+2/+1) unsettled at 0.31 eV; (+1/0) at 0.51 eV. That study's energy at a charge of +1 isn't plain r²SCAN's, whose self-interaction tends to spread a carrier. The trapped hole's energy is taken from its orbital, as calculated in the same structure without that carrier. Not all of that study's levels are settled.", "At a charge of 0, it has 6 O at 2.34 Å, where La had 6 O at 2.45 Å. At a charge of +2, it has 6 O at 2.17 to 2.35 Å, where La had 6 O at 2.45 Å, and lies 0.4 Å off the site, and one O atom has moved 1.0 Å off its site, and two O have formed a bond of 1.49 Å.", "The defect's own relaxation in HSE06 gained 0.06 eV at +2, 0.02 eV at +1 and 0.02 eV at 0. With self-interaction taken out, the study in r²SCAN traps a hole 0.51 eV from the valence-band top, at a charge of +1. Methods can differ by half an eV or more on such a carrier, even on one structure.", "The following capture's numbers are only for information, and aren't settled, since one of its two states isn't counted as stable. At a charge of +2 the defect can capture an electron from the conduction-band bottom, which frees 4.03 eV. The atoms then move, by 5.3 amu^½ Å in mass-weighted distance, and give 3.79 eV to phonons, so the emission peaks at 0.23 eV. Of that relaxation, 0.29 eV is the correction for the cell's size, mostly for the ions' polarisation beyond it. The motion and its forces are only those within the cell. By the forces that set off that motion, the phonons' mean energy is 29 meV, and so the Huang–Rhys factor is 130. That makes the band 0.78 eV wide at half its height in the cold, and 1.10 eV at 300 K. The two states' parabolas cross 0.00 eV up, which is the classical barrier to capture without light. Any error in HSE06's gap passes into these energies. This capture is at the level (+2/+1), 0.92 eV above the valence-band top and 4.03 eV below the conduction-band bottom. That isn't among the levels above, since the state at a charge of +1 misses being stable by 0.33 eV where it comes nearest. In that state, with one unpaired electron and 89% of the atoms' spin on two O, it has 6 O at 2.24 to 2.37 Å, where La had 6 O at 2.45 Å.", "HSE06 often makes so wide a gap too narrow, by a few tenths of an eV or, in the widest, by over 2 eV, so levels may lie further from one edge or both than is given, and one just inside the true gap may be missed."], "on DD-RSH-CAM": ["Our DFT code then relaxed the perfect cell and four of the defect's structures in DD-RSH-CAM, on the same lattice. The perfect cell's atoms moved by up to 0.01 Å, which gained 0.02 eV, and the defect's structures were given the same moves beforehand. The valence-band top and the gap of 6.22 eV are DD-RSH-CAM's by our DFT code for the crystal's own cell, whose atoms were relaxed likewise, but on a k-mesh and with its symmetry kept. That widened the gap by 0.03 eV. DD-RSH-CAM's share of exact exchange falls from 100% at short range to 25% at long range, which is the inverse of the crystal's electronic permittivity, and is half way between at 0.4 Å.", "At a charge of +2, some of the holes are in a bond between the host's own O atoms. In DD-RSH-CAM the lowest such bond that we found in the perfect crystal, calculated likewise, has its own level (+2/0) 1.57 eV above the valence-band top. The defect's state in DD-RSH-CAM lies only 0.05 eV lower than it would with such holes in such bonds far away (by that bond's energy in the first supercell), so they are taken as the host's, and that method counts no charge from +2 up. Whether a charge more positive than 0 is stable isn't known.", "At each structure's end our DFT code searched for a lower electronic state, with the net spin free. The atoms were held in that search, so it can miss a state that is lower only once they have moved. For the states that count it found none more than 0.03 eV lower.", "At a charge of +1 the defect was also relaxed from the structure and spin that it has in HSE06, which gave no clearly lower state that it holds tightly.", "As the Fermi level rises through the gap, the defect's charge seems to go from +2 to 0. (+2/0) isn't settled, and came out 1.60 eV above the valence-band top and 4.62 eV below the conduction-band bottom. It takes more than one electron at once (negative U), and there the charge +1 lies 0.16 eV higher. No negative state was found to be stable in the gap.", "Counting from the valence-band top, the study from r²SCAN's energies, in HSE06's gap of 4.9 eV, has (+2/+1) unsettled at 0.31 eV; (+1/0) at 0.51 eV. That puts (+1/0) 4.41 eV below HSE06's conduction-band bottom. That study's energy at a charge of +1 isn't plain r²SCAN's, whose self-interaction tends to spread a carrier. The trapped hole's energy is taken from its orbital, as calculated in the same structure without that carrier. Not all of that study's levels are settled.", "At a charge of 0, it has 6 O at 2.34 Å, where La had 6 O at 2.45 Å. At a charge of +2, it has 6 O at 2.17 to 2.34 Å, where La had 6 O at 2.45 Å, and lies 0.3 Å off the site, and one O atom has moved 1.0 Å off its site, and two O have formed a bond of 1.47 Å.", "The defect's own relaxation in DD-RSH-CAM gained 0.12 eV at +2, 0.21 eV at +1 and 0.02 eV at 0. With self-interaction taken out, the study in r²SCAN traps a hole 0.51 eV from the valence-band top, at a charge of +1. Methods can differ by half an eV or more on such a carrier, even on one structure.", "The following capture's numbers are only for information, and aren't settled, since one of its two states isn't counted as stable. At a charge of +2 the defect can capture an electron from the conduction-band bottom, which frees 4.46 eV. Its luminescence isn't settled, since a carrier has a wide orbital, which in so small a cell gains too much by exchange with itself, so these numbers are only for information. The atoms then move, by 6.6 amu^½ Å in mass-weighted distance, and give 4.01 eV to phonons, so the emission peaks at 0.45 eV. Of that relaxation, 0.29 eV is the correction for the cell's size, mostly for the ions' polarisation beyond it. The motion and its forces are only those within the cell. By the forces that set off that motion, the phonons' mean energy is 19 meV, and so the Huang–Rhys factor is 213. That makes the band 0.65 eV wide at half its height in the cold, and 1.10 eV at 300 K. The two states' parabolas cross 0.01 eV up, which is the classical barrier to capture without light. Any error in DD-RSH-CAM's gap passes into these energies. This capture is at the level (+2/+1), 1.76 eV above the valence-band top and 4.46 eV below the conduction-band bottom. That isn't among the levels above, since the state at a charge of +1 misses being stable by 0.16 eV where it comes nearest. In that state, with one unpaired electron and 88% of the atoms' spin on one O, it has 6 O at 2.21 to 2.44 Å, where La had 6 O at 2.45 Å.", "In our tests on oxides of Zn, Cd or main-group metals, DD-RSH-CAM's gap was usually wider than the measured one, in nine of them by 0.7 eV on average. So this gap may be too wide, and levels may lie nearer one edge or both than is given."]}, "run_times": ["HSE06 single point, with a search for lower states, in our DFT code (80 atoms): 20 s on one H100.", "HSE06 relaxation, with a search for lower states, in our DFT code (80 atoms): 20 s on one H100.", "HSE06 band edges of the host in our DFT code (40 atoms): 65 s on 16 vCPUs (Intel Xeon).", "HSE06 relaxation of the host's own cell in our DFT code (40 atoms): 213 s on 8 vCPUs (Intel Xeon).", "HSE06 band edges of the host in our DFT code (40 atoms): 107 s on 8 vCPUs (AMD EPYC).", "HSE06 relaxation, with a search for lower states, in our DFT code, 5 runs (80 atoms): 728 to 2,530 s each on 8 vCPUs (AMD EPYC, Intel Xeon).", "DD-RSH-CAM single point, with a search for lower states, in our DFT code, 2 runs (80 atoms): 868 to 2,705 s each on 8 vCPUs (AMD EPYC).", "DD-RSH-CAM relaxation, with a search for lower states, in our DFT code, 6 runs (80 atoms): 792 to 8,565 s each on 8 vCPUs (AMD EPYC, Intel Xeon).", "DD-RSH-CAM band edges of the host in our DFT code (40 atoms): 56 s on 16 vCPUs (AMD EPYC).", "DD-RSH-CAM relaxation of the host's own cell in our DFT code (40 atoms): 200 s on 8 vCPUs (AMD EPYC).", "DD-RSH-CAM band edges of the host in our DFT code (40 atoms): 292 s on 8 vCPUs (Intel Xeon).", "HSE06 single point, with a search for lower states, in our DFT code (80 atoms): 936 s on 8 vCPUs (AMD EPYC).", "HSE06 single point of a reference in our DFT code, 2 runs (2 to 4 atoms): 32 to 67 s each on 8 vCPUs (AMD EPYC).", "r²SCAN single point, with a search for lower states, in our DFT code, 4 runs (80 atoms): 87 to 125 s each on 8 vCPUs (AMD EPYC).", "r²SCAN single point of a reference in our DFT code, 2 runs (2 to 4 atoms): 5 to 11 s each on 8 vCPUs (AMD EPYC, Intel Xeon)."]}